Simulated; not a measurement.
{"formula": "Cu2ZnSnS4", "space_group": "Pmn2_1", "property": "band gap's change with temperature", "method": {"name": "the non-adiabatic theory of Allen, Heine and Cardona, with r²SCAN's electrons and harmonic phonons from displaced atoms in a supercell, and a learned potential's thermal expansion", "program": "VASP 6.6.1, with our DFT code for the Born charges, the electronic permittivity and the expansion's effect on the gap; UPET 0.3.1 for the learned potentials; phonopy 4.13.0 to test the phonons; and our own scripts for the force constants, the longest polar waves, Fröhlich's estimate and the expansion", "known_error": "In our tests on tetrahedral group IV, III–V and II–VI semiconductors, 12 slopes near 300 K were typically 12% off measurement, mostly too gentle, and 15 zero-point shifts 40% off (most against the values in Miglio et al., arXiv:2011.12765), mostly too large in size, but other crystals may err far more: in LiH the method missed nearly all of the gap's measured fall from 0 to 300 K."}, "notes": ["Each shift, and each change of the cell, is from the static crystal, whose atoms are at rest. A band edge's shift is positive upward in energy. The edges' wave vectors are the ground state's, and a real or warm crystal may order its valleys otherwise. Excitons, spin–orbit coupling and the phonons' anharmonicity are left out.", "The thermal expansion is by the quasi-harmonic approximation to first order, in the learned potential PET-OMAD, on a structure that the potential relaxed and DFT didn't. Its strains are put on the cell that is given, and DFT gives their effect on the gap.", "Such potentials' expansions are typically 10 to 20% off measurement, and sometimes far more, and they often err on which axis expands more.", "The phonons were calculated in one supercell, of 64 atoms and with one wave vector for its electrons, and interpolated to a mesh of 10×12×12, with a correction for longer polar waves.", "The interpolation has the atoms' dipoles but not their quadrupoles, which overstates the piezoelectric coupling to sound, and can steepen the gap's fall by a few hundredths of a meV/K.", "Fröhlich's binding, αħω, is what the field of the polar phonons alone would give a carrier at its band edge, and is only for comparison. Its mass is the square of the mean of √m over directions and over the edge's bands, a polar phonon's energy from the edge.", "The gap at 300 K is the ground state's gap without spin–orbit coupling plus the shift, so it has that gap's error.", "The remaining notes are on the crystal's structure and ground state.", "A real form can lie above another if it is made at high pressure or temperature. DFT can also misrank two forms, as r²SCAN puts rutile above anatase, and hcp Co above bcc.", "r²SCAN puts Cu's and Ag's filled d levels too high, so such a compound's gap is typically 0.6 to 1.1 eV too narrow, and can close."], "caution": "Some of these results are doubtful; see the notes after them.", "structure": {"cell": {"a": 7.607, "b": 6.615, "c": 6.304}, "sites": [["Cu", "4b", 0.2508, 0.1683, 0], ["Zn", "2a", 0, 0.3341, 0.4953], ["Sn", "2a", 0, 0.664, 0.9957], ["S", "2a", 0, 0.3177, 0.867], ["S", "2a", 0, 0.671, 0.383], ["S", "4b", 0.2432, 0.1554, 0.3628]], "relaxed_in": "r²SCAN", "starting_structure": "a calculated one from the Materials Project"}, "values": {"slope_at_300_K_meV_per_K": -0.22, "zero_point_shift_meV": -68, "shift_at_300_K_meV": -103, "change_from_0_to_300_K_meV": -35, "band_gap_at_300_K_in_r²SCAN_eV": 0.29, "by_vibrations_at_a_fixed_lattice": {"slope_at_300_K_meV_per_K": -0.12, "zero_point_shift_meV": -47, "shift_at_300_K_meV": -64}, "by_thermal_expansion": {"slope_at_300_K_meV_per_K": -0.1, "zero_point_shift_meV": -21, "shift_at_300_K_meV": -39}, "valence_edge_at_a_fixed_lattice": {"at": "Γ", "slope_at_300_K_meV_per_K": -0.03, "zero_point_shift_meV": 13, "shift_at_300_K_meV": 2}, "conduction_edge_at_a_fixed_lattice": {"at": "Γ", "slope_at_300_K_meV_per_K": -0.15, "zero_point_shift_meV": -34, "shift_at_300_K_meV": -62}, "frohlich_coupling": {"hole": 0.41, "electron": 0.17}, "frohlich_binding_meV": {"hole": 15, "electron": 6}, "frohlich_mass_m_e": {"hole": 0.83, "electron": 0.13}, "mean_electronic_permittivity": 8.8, "mean_static_permittivity": 11.1, "mean_polar_phonon_meV": 36, "mean_phonon_meV": 24, "rms_displacement_along_one_axis_pm": {"S": {"0 K": 5.0, "300 K": 9.4}, "Cu": {"0 K": 5.3, "300 K": 12.4}, "Zn": {"0 K": 4.8, "300 K": 10.6}, "Sn": {"0 K": 3.8, "300 K": 9.1}}, "volume_change_in_a_learned_potential_percent": {"0 K": 0.69, "300 K": 1.26}, "axes_change_at_300_K_in_a_learned_potential_percent": {"a": 0.27, "b": 0.6, "c": 0.39}}, "measured": ["Measured on ZnCu2SnS4 (I-4): electronic permittivity 7.2 (room-temperature ellipsometry)."], "ground_state": {"method": "r²SCAN", "program": "our DFT code", "energy_above_hull_meV_per_atom": 10, "band_gap_eV": 0.39, "band_gap_with_spin_orbit_eV": 0.39, "magnetic_order": "none"}, "notes_on_the_results": {"notes": ["A second learned potential, PET-MAD, gives its own expansion, likewise of a structure that it relaxed, which moves the gap by −18 meV at 0 K and −33 meV at 300 K, with a slope of −0.084 meV/K.", "Halving that mesh moves the shifts at 0 and 300 K by 8 and 5 meV, and the slope by 0.01 meV/K.", "The gap is narrower than any on which the supercell's one wave vector has been tested, so that may screen the vibrations wrongly.", "In VASP's runs for the vibrations, the gap between the wave vectors of the ground state's edges is 0.42 eV before any shift.", "The real gap of some compounds of Cu or divalent Sn widens with warming. If this is such a crystal, even the slope's sign may be wrong. After our tests, and with our DFT code, this method gave PbTe +0.03 meV/K in all and −0.08 at a fixed lattice, against a measured +0.3 to +0.5 (quoted in arXiv:1809.02643).", "The remaining notes are on the crystal's structure and ground state.", "Another structure of this formula, a measured one (COD 4328658) in space group I-4, lies 8 meV per atom below the crystal."]}, "run_times": {"this_property": ["Our DFT code, r²SCAN DFPT permittivity and Born charges with their ground state (16 atoms, 120 k-points, further k-points of its own for the field's response): 2.2 min on 16 vCPUs (AMD EPYC).", "The learned potential PET-OMAD, relaxation, and quasi-harmonic phonons in supercells (16-atom unit cell): 2.5 min on 4 vCPUs (AMD EPYC).", "Our DFT code, r²SCAN single point, 7 runs (16 atoms, 120 k-points): 34 to 51 s each on 4 vCPUs (AMD EPYC), summing to 5.0 min.", "Our DFT code, r²SCAN single point with band energies, 7 runs (16 atoms, 72 k-points, bands at 47 k-points): 17 to 21 s each on 16 vCPUs (AMD EPYC), summing to 2.1 min.", "The learned potential PET-MAD, relaxation, and quasi-harmonic phonons in supercells (16-atom unit cell): 3.1 min on 4 vCPUs (AMD EPYC)."]}}